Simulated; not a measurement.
{"film": "amorphous In–Zn oxide (In:Zn = 2:1)", "defect": "one H in an oxygen vacancy", "method": "Plane-wave PAW DFT in VASP 6.6.1, with the potentials In_d, Ga_d_GW, Zn, O and H, at 450 eV, in a periodic amorphous cell of about 72 metal atoms, made self-consistent at the one k-point (¼, ¼, ¼). Each run begins with a rough one in PBEsol, which in a charged cell gives a BRMIX warning, as it starts from neutral atoms. Every run is a single point at a structure that r²SCAN relaxed in our DFT code, in a cell that a learned potential had quenched. A defect's structure is a minimum from a search about one site. It needn't be the lowest there, nor its charge the stable one. The cell has one defect for about 100 O, and a uniform background cancels any charge. Its O are matched to the perfect film's by the least movement, which also names any vacant site, and a distance from the defect is from the nearest of that site and its H. r²SCAN and LAK are meta-GGAs, and HSE06 is a screened hybrid. A shift is a core electron's binding energy, as XPS sees it, less its element's mean in the perfect cell. An initial-state shift has no hole, and is that of the depth of r²SCAN's 1s level, for the metals too. A shift with the hole comes from the cost in total energy of taking an electron from one atom's O 1s, In 3d, Ga 2p or Zn 2p shell and out of the cell, while the valence electrons relax, without spin, and the atoms and the other core electrons are held. That cost less the 1s level's depth is set against its mean over eight O, or two atoms of that metal, drawn at random from the perfect cell, and the difference is added to the initial-state shift. A defect's cell is aligned with the perfect one on the levels of the half of the atoms that lie furthest from the defect. The atoms described are any hydroxyl's O, the nearest metal to any H on metal and, where electrons are trapped, the nearby metal or pair of metals whose spheres gain most s electrons in r²SCAN. Beside an H, those must also match the metals that hold the electrons in our DFT code. If that leaves no O or no metal, the most changed one is added, which is that within 4 Å whose 1s level the defect moves most, up or down. In, Ga and Zn count as bonded to O within 2.65, 2.35 and 2.5 Å, and to H within 2.45, 2.2 and 2.25, and H to O within 1.3.", "film's_making": "The film is modelled by 8 cubic, periodic and stoichiometric cells of 168 atoms, with no surface and no hydrogen of their own. A learned potential cooled each from a melt, at 30 K/ps from 1,900 to 700 K, at no pressure. Most compositions were cooled more slowly, but those like this one then tend to crystallise. r²SCAN relaxed the cells to zero pressure, though a cube keeps a shear stress of about 1 GPa, and aged them: it put a vacancy (neutral, and +2) or a proton at each O, or a hydride beside each metal atom, relaxed, undid that and relaxed again, and kept any form that was over 0.04 eV lower with no O–O or metal–metal bond. A wider search can still find lower ones. A sputtered or ALD film isn't made so, and its structure may differ.", "known_errors": "An initial-state shift can have the wrong sign beside a defect: in our first 450 or so defects, r²SCAN's hole added 0.4 to 1.0 eV at a hydroxyl, and took 0.3 to 1.0 eV from a metal with trapped electrons, 0.2 ± 0.1 from a hydride's metal and 0.1 ± 0.2 from an O beside a vacancy. Beside a charged defect that was alone, with no free carriers, the shifts would be roughly 0.2 eV higher for each positive charge and lower for each negative one, which can be 100% of them, and that isn't added. The few drawn atoms leave the zero of the shifts with a hole unsure by about 0.04 eV, or 8% of a shift of 0.5 eV. In five defects' cells, a cutoff of 600 eV or four k-points moved r²SCAN's shifts by at most 0.01 eV, or 2% of their mean size. Between gases, such shifts were within about 5% of those of PySCF with all electrons, though each metal had only two or three gases. No larger cell was tried, and no second code has repeated a film.", "lab_check": "Against hydroxyls' measured O 1s shifts in eight crystalline hydroxides and oxyhydroxides, r²SCAN's were 14% (0.16 eV) off on average, mostly too small, which passes our bar of 25%. LAK's and HSE06's were 12% off. In amorphous InGaZnO₄, ZnGa₂O₄ and ZnAl₂O₄, seven separations of O 1s from a metal's line, less the same in that metal's own oxide, were 92% (0.23 eV) off in r²SCAN, which misses that bar, though the sources themselves scatter by 0.1 to 0.3 eV. The shifts of metal–metal bonds in GaSe and InSe had the right sign and were 33% too small, but are too few for a test. No shift at a vacancy or a hydride was checked.", "series": "XPS shifts: single H atoms in oxygen vacancies in amorphous In–Zn oxide (In:Zn = 2:1)", "cell": {"name": "cell 6, site 154", "atoms_with_no_defect": "In48 Zn24 O96", "side_Å": 13.01, "film's_density_g/cm³": 6.48}, "charge": "−1", "hydrogen_is": "H on metal", "metals_about_the_vacant_site_in_the_perfect_film": "In3", "atoms_within_4_Å_of_the_defect_or_described_below,_by_their_numbers_in_this_cell,_xyz_in_Å": "the vacant site: -1.11 0.34 -0.53; H 167: 0.00 0.00 0.00; In 6: 0.39 0.06 1.69; In 2: -0.79 -0.25 -2.15; In 32: -2.29 1.95 -1.08; O 159: -1.61 2.60 0.90; O 164: 1.16 1.42 -2.04; O 90: -3.74 0.79 0.31; O 74: 2.10 -1.19 1.45; In 7: 1.82 -2.41 -0.38; O 92: -1.97 -2.19 0.97; O 108: 0.85 -1.60 -2.49; O 81: -2.41 -1.71 -2.54; Zn 61: 2.17 -0.15 -2.46; O 75: 0.95 1.90 2.52; O 73: -0.89 -0.64 3.11; In 33: -3.76 -1.24 1.09; O 163: 0.07 -3.47 -0.39; O 146: -1.24 3.47 -2.12; O 122: -0.76 0.73 -4.01; In 46: -1.91 -3.10 -0.94; O 151: -3.32 1.43 -3.12; O 142: 3.32 -0.99 -1.08; In 24: -4.20 -0.40 -2.50; In 28: -3.29 1.91 2.14; In 17: 2.39 2.89 -1.24; O 89: 3.40 2.01 0.43; O 162: -4.59 -1.59 -0.86", "about_this_form": ["In r²SCAN this form's highest filled level lies over the conduction edge or within 0.3 eV of it, so in a larger cell the band may take its electrons.", "Its H is bonded as at charge +1, and metals nearby trap the two further electrons. Except in Ga-rich films with no In, such forms nearly always lie over their site's form at +1 in HSE06, even with the Fermi level at the conduction edge."], "atoms": [{"line": "O 1s of atom 74", "is": "the most changed O within 4 Å", "neighbours_(and_how_many_O_each_metal_has)": "Zn at 2.06 Å (4 O), In at 2.14 Å (3 O), In at 2.18 Å (6 O), In at 2.22 Å (6 O)", "from_the_defect_Å": 2.82, "in_the_perfect_film": "In at 2.07 Å (4 O), In at 2.10 Å (6 O), In at 2.21 Å (6 O)", "moved_from_there_Å": 0.87, "initial-state_shift_in_r²SCAN_eV": 0.12, "of_which_the_change_from_the_perfect_film_eV": 0.43, "shift_with_the_hole_eV": {"r²SCAN": -0.02, "LAK": -0.01, "HSE06": -0.03}}, {"line": "In 3d of atom 6", "is": "the nearest metal to an H on metal", "neighbours": "O at 2.03, 2.10 and 2.14 Å; H at 1.74 Å; nearest metal Zn at 3.25 Å", "from_the_defect_Å": 1.74, "in_the_perfect_film": "O at 2.07, 2.07, 2.10 and 2.14 Å; nearest metal Zn at 3.32 Å", "moved_from_there_Å": 0.63, "initial-state_shift_in_r²SCAN_eV": 0.2, "of_which_the_change_from_the_perfect_film_eV": 0.05, "shift_with_the_hole_eV": {"r²SCAN": -0.11, "LAK": -0.15, "HSE06": -0.13}}, {"line": "In 3d of atom 2", "is": "a metal with a share of the trapped electrons", "neighbours": "O at 2.10, 2.15, 2.21 and 2.58 Å; H at 2.30 Å; nearest metal In at 2.87 Å", "from_the_defect_Å": 1.75, "in_the_perfect_film": "O at 2.03, 2.04, 2.08, 2.11 and 2.64 Å; nearest metal Zn at 2.92 Å", "moved_from_there_Å": 0.34, "s_electrons_gained_in_r²SCAN": 0.13, "initial-state_shift_in_r²SCAN_eV": 0.21, "of_which_the_change_from_the_perfect_film_eV": 0.06, "shift_with_the_hole_eV": {"r²SCAN": -0.55, "LAK": -0.62, "HSE06": -0.63}}, {"line": "In 3d of atom 32", "is": "a metal with a share of the trapped electrons", "neighbours": "O at 2.12, 2.19, 2.19, 2.32 and 2.34 Å; nearest metal In at 2.87 Å", "from_the_defect_Å": 2.07, "in_the_perfect_film": "O at 2.10, 2.15, 2.16, 2.17, 2.24 and 2.28 Å; nearest metal Zn at 3.03 Å", "moved_from_there_Å": 0.18, "s_electrons_gained_in_r²SCAN": 0.09, "initial-state_shift_in_r²SCAN_eV": -0.05, "of_which_the_change_from_the_perfect_film_eV": 0.26, "shift_with_the_hole_eV": {"r²SCAN": -0.7, "LAK": -0.78, "HSE06": -0.81}}], "other_atoms_within_4_Å": {"columns": "the atom (and its neighbours), its distance from the defect in Å, its initial-state shift in r²SCAN, and the change in that from the perfect film, in eV", "rows": ["O 159 (In3Zn) 2.73 -0.10 0.02", "O 164 (In3Zn) 2.74 -0.20 0.00", "O 90 (In4) 2.79 0.26 0.10", "In 7 (6 O) 3.04 0.21 0.37", "O 92 (In3) 3.07 -0.22 0.01", "O 108 (In3Zn) 3.08 0.18 -0.22", "O 81 (In4) 3.15 0.15 -0.15", "Zn 61 (4 O) 3.29 -0.07 -0.06", "O 75 (In3Zn) 3.30 0.50 0.09", "O 73 (In3) 3.30 -0.55 0.02", "In 33 (5 O) 3.48 -0.11 0.00", "O 163 (In2Zn) 3.50 -0.45 0.16", "O 146 (In3Zn) 3.51 -0.31 -0.05", "O 122 (In3Zn) 3.51 -0.21 -0.28", "In 46 (5 O) 3.55 -0.14 0.12", "O 151 (In2Zn2) 3.57 0.10 -0.26", "O 142 (In2Zn2, was In3Zn2) 3.63 0.09 0.10", "In 24 (5 O) 3.73 0.16 -0.02", "In 28 (6 O) 3.79 0.11 -0.04", "In 17 (6 O) 3.95 -0.30 -0.02", "O 89 (In3Zn) 3.97 0.03 -0.02", "O 162 (In3) 3.99 -0.21 -0.04"]}, "initial-state_shifts_in_r²SCAN_of_the_cell's_95_O": {"mean_change_from_the_perfect_film_of_the_16_within_4_Å_eV": -0.01, "greatest_eV": {"here": 0.69, "at_the_same_sites_in_the_perfect_film": 0.66}, "number_over_+0.8_eV": {"here": 0, "at_the_same_sites_in_the_perfect_film": 0}}, "rough_addition_to_the_shifts_beside_the_defect_if_it_were_alone,_with_no_background_or_free_carriers,_as_a_point_charge_in_the_film's_calculated_static_permittivity_eV": -0.18, "mean_seconds_for_one_hole_on_16_vCPUs,_with_the_last_two_starting_from_r²SCAN's_orbitals": {"the start in PBEsol": 234, "r²SCAN": 431, "LAK": 544, "HSE06": 2338}, "run_times": ["r²SCAN ground state, with core levels and field gradients, in VASP, 2 runs (168 atoms): 507 to 589 s each on 16 vCPUs (Intel Xeon).", "single points with a core hole in r²SCAN, then LAK, then HSE06, in VASP, 4 runs (168 atoms): 3,154 to 4,038 s each on 16 vCPUs (AMD EPYC, Intel Xeon).", "LAK ground state, with core levels and field gradients, in VASP (168 atoms): 997 s on 16 vCPUs (AMD EPYC).", "HSE06 ground state, with core levels and field gradients, in VASP (168 atoms): 3,309 s on 16 vCPUs (AMD EPYC)."]}